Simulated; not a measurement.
{"formula": "Pb2AcUS6", "space_group": "R3", "property": "Bader charges", "method": {"name": "r²SCAN+rVV10, with Bader's analysis of the density", "program": "our DFT code", "known_error": "In our tests on over 100 crystals, our DFT code's and VASP's mean charges of an element differed by 0.01 e in the median, and by about 0.3 e at most, in perchlorates, where our DFT code's match a calculation with all the electrons."}, "notes": ["A Bader charge is not an oxidation state: in a salt it's usually smaller, and in an alloy it also counts how the atoms share the space.", "Our own script averages the atoms' charges, and gives any maximum of the density on a bond between two like atoms of a non-metal or metalloid to those atoms.", "The values leave out spin–orbit coupling.", "The remaining notes are on the crystal's structure and ground state.", "A partly filled 5f shell has several states in r²SCAN, and a calculation can end in one that is up to 0.1 eV per atom above the lowest, with another gap and another ranking of the magnetic orders.", "The ground state's moments on uranium are the spins alone, without the orbital moments that spin–orbit coupling brings. The real moments on uranium, and their order, may be quite different, or they may vanish.", "r²SCAN puts the filled 5f levels of uranium too high and the empty ones too low, so the real gap may be much wider than r²SCAN's.", "With spin–orbit coupling a gap in r²SCAN+rVV10 is usually too narrow, so it needn't be nearer the real one than the gap without.", "r²SCAN+rVV10 can choose the wrong magnetic order, or give one to a crystal that really has none."], "structure": {"cell": {"a": 7.315, "c": 18.573}, "sites": [["Pb", "3a", 0, 0, 0], ["Pb", "3a", 0, 0, 0.4922], ["Ac", "3a", 0, 0, 0.2078], ["U", "3a", 0, 0, 0.6986], ["S", "9b", 0.0038, 0.3844, 0.437], ["S", "9b", 0.0568, 0.6708, 0.2749]], "relaxed_in": "r²SCAN+rVV10", "starting_structure": "a calculated one from the Alexandria database"}, "values": {"mean_charges_e": {"Pb": 1.11, "Ac": 2.11, "U": 2.21, "S": -1.09}, "mean_basin_volumes_Å3": {"Pb": 25.9, "Ac": 25.5, "U": 18.8, "S": 31.8}}, "ground_state": {"method": "r²SCAN+rVV10", "program": "our DFT code", "energy_above_hull_meV_per_atom": 95, "magnetic_order": "antiferromagnetic"}, "notes_on_the_results": {"notes": ["The remaining notes are on the crystal's structure and ground state.", "The spins lie 7.3 Å or more apart and hardly couple, so they would be paramagnetic at all but the lowest temperatures."]}, "run_times": {"this_property": ["Our DFT code, r²SCAN+rVV10 single point with Bader charges (20 atoms, 100 k-points, spin-polarised): 3.7 min on 16 vCPUs (Intel Xeon)."]}}